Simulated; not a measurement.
{"formula": "Y8PtSe4S3", "space_group": "R-3m", "property": "Bader charges", "method": {"name": "r²SCAN, with Bader's analysis of the density", "program": "our DFT code", "known_error": "In our tests on over 100 crystals, our DFT code's and VASP's mean charges of an element differed by 0.01 e in the median, and by about 0.3 e at most, in perchlorates, where our DFT code's match a calculation with all the electrons."}, "notes": ["Sites are numbered by element in the order of the structure's list, and are given only where an element's atoms differ by 0.05 e or more.", "A Bader charge is not an oxidation state: in a salt it's usually smaller, and in an alloy it also counts how the atoms share the space.", "Our own script averages the atoms' charges, and gives any maximum of the density on a bond between two like atoms of a non-metal or metalloid to those atoms.", "Electrons between the atoms, as in an electride, count as an atom's unless the density has a maximum there.", "The values leave out spin–orbit coupling."], "structure": {"cell": {"a": 8.04, "c": 19.93}, "sites": [["Y", "6c", 0, 0, 0.2567], ["Y", "18h", 0.164, 0.836, 0.0771], ["Pt", "3a", 0, 0, 0], ["Se", "3b", 0, 0, 0.5], ["Se", "9d", 0.5, 0, 0.5], ["S", "9e", 0.5, 0, 0]], "relaxed_in": "r²SCAN", "starting_structure": "a calculated one from the Alexandria database"}, "values": {"mean_charges_e": {"Y": 1.75, "Pt": -2.65, "Se": -1.55, "S": -1.71}, "charges_of_unlike_sites_e": {"Se1": -1.51, "Se2": -1.56}, "mean_basin_volumes_Å3": {"Y": 15.7, "Pt": 35.1, "Se": 31.9, "S": 27.9}}, "ground_state": {"method": "r²SCAN", "program": "our DFT code", "energy_above_hull_meV_per_atom": 7, "magnetic_order": "none"}, "run_times": {"this_property": ["Our DFT code, r²SCAN single point with Bader charges (16 atoms, 700 k-points): 27 s on 16 vCPUs (AMD EPYC)."]}}